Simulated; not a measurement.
{"formula": "Sc4AgInAl2", "space_group": "R-3m", "property": "electric field gradients and quadrupole couplings", "method": {"name": "r²SCAN", "program": "dft", "known_error": "In our tests on 74 crystals, 83 quadrupole couplings of various elements lay typically 10% from the measured ones, and within 25% four times in five, though small ones can be far off."}, "notes": ["The gradients are for atoms at rest. Vzz is the tensor's principal value of largest size. A coupling is the size of eQVzz/h, for the isotope's tabulated quadrupole moment Q (Stone, IAEA, INDC(NDS)-0833, 2021). A site's number counts its element's sites in the structure's order.", "Spin–orbit coupling is left out, which can move the gradients at and beside In. In our tests it moved some heavy elements' by next to nothing, and Bi's in Bi₂Se₃ by over half."], "caution": "Some of these results are doubtful; see the notes after them.", "values": {"sites": {"Sc1": {"Vzz_1e21_V_per_m2": -0.76, "asymmetry": 0.0, "isotope": "45Sc", "quadrupole_coupling_size_MHz": 4.07, "highest_NQR_line_MHz": 0.871}, "Sc2": {"Vzz_1e21_V_per_m2": 0.85, "asymmetry": 0.0, "isotope": "45Sc", "quadrupole_coupling_size_MHz": 4.54, "highest_NQR_line_MHz": 0.972}, "Ag": {"Vzz_1e21_V_per_m2": 1.06, "asymmetry": 0.0}, "In": {"Vzz_1e21_V_per_m2": -1.0, "asymmetry": 0.0, "isotope": "115In", "quadrupole_coupling_size_MHz": 18.7, "highest_NQR_line_MHz": 3.12}, "Al": {"Vzz_1e21_V_per_m2": 0.22, "asymmetry": 0.0, "Vzz_axis": "along c (towards a neighbouring Sc)", "isotope": "27Al", "quadrupole_coupling_size_MHz": 0.79, "highest_NQR_line_MHz": 0.237}}}, "structure": {"cell": {"a": 4.862, "c": 23.897}, "sites": [["Sc", "6c", 0, 0, 0.1223], ["Sc", "6c", 0, 0, 0.3727], ["Ag", "3a", 0, 0, 0], ["In", "3b", 0, 0, 0.5], ["Al", "6c", 0, 0, 0.2506]], "relaxed_in": "r²SCAN", "starting_structure": "a calculated one from the Alexandria database"}, "ground_state": {"method": "r²SCAN", "program": "dft", "energy_above_hull_meV_per_atom": 37, "magnetic_order": "none"}, "notes_on_the_results": {"notes": ["By Löwdin's projections, Al's p orbital along the axis of Vzz holds 0.90 electrons, and the two across it 0.92 each on average. These counts move charge from anions to cations, so they compare only between sites with like neighbours, and to about 0.03 electron. In our tests an imbalance of under 0.2 electron followed the gradient poorly.", "At Sc1, Sc2, Ag and In, a coarser mesh of k-points may change the gradient by up to a quarter, or by 0.04 × 10²¹ V/m² where it is small."]}, "run_times": {"this_property": ["r²SCAN single point with electric field gradients, 2 runs (8 atoms): 8 s (1,323 k-points) and 14 s (2,916 k-points) on 16 vCPUs (AMD EPYC).", "r²SCAN single point (8 atoms, 500 k-points): 11 s on 4 vCPUs (AMD EPYC).", "Together these used 6.6 vCPU-minutes."]}}